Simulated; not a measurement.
{"formula": "BaSi2O2N2", "space_group": "Cmc2_1", "property": "lattice thermal conductivity", "of": {"temperature_K": 300}, "method": {"name": "harmonic phonons by finite displacements in r²SCAN", "program": "Our DFT code for the forces and phonopy 4.13 for the interpolation, with our own scripts for the force constants and sums", "known_error": "In our tests of r²SCAN, 11 of 136 crystals with a measured structure had an imaginary mode, and in 7 crystals whose lowest mode was at 20i to 73i cm⁻¹, VASP's lay within 9 cm⁻¹ of it."}, "notes": ["Wavevectors q are in the reciprocal axes of the conventional cell.", "The remaining notes are on the crystal's structure and ground state.", "The gap in r²SCAN is typically 20 to 30% too narrow, by our tests."], "values": {"conductivity_W_per_m_K": null}, "structure": {"cell": {"a": 14.407, "b": 5.333, "c": 4.834}, "sites": [["Ba", "4a", 0, 0.2442, 0], ["Si", "8b", 0.1999, 0.3386, 0.4469], ["O", "8b", 0.0932, 0.2618, 0.5014], ["N", "8b", 0.2207, 0.3676, 0.0927]], "relaxed_in": "r²SCAN", "starting_structure": "a calculated one from the Alexandria database"}, "ground_state": {"method": "r²SCAN", "program": "our DFT code", "energy_above_hull_meV_per_atom": 0, "magnetic_order": "none"}, "notes_on_the_results": {"notes": ["No conductivity was calculated, since the Boltzmann equation needs every phonon to be real.", "There are imaginary modes at 1 of the 6 wavevectors that were calculated. The lowest calculated mode is 15i cm⁻¹ at the zone-boundary point q = (1, 0, 0). It has 34% of its kinetic energy on Si, 31% on Ba, 19% on O and 16% on N. So the crystal would probably distort at 0 K, unless zero-point motion prevents it. Heat can make such a structure stable, which harmonic phonons can't show."]}, "run_times": {"this_property": ["Our DFT code, r²SCAN single point, 23 runs (14 atoms, 96 k-points): 17 to 27 s each on 4 vCPUs (AMD EPYC), summing to 7.3 min.", "Our DFT code, r²SCAN single point, 75 runs (28 atoms, 48 k-points): 9 to 14 s each on 16 vCPUs (AMD EPYC), summing to 14 min.", "Our DFT code, r²SCAN DFPT permittivity and Born charges with their ground state (14 atoms, 75 k-points, further k-points of its own for the field's response): 11 s on 16 vCPUs (AMD EPYC).", "phonopy, phonon spectrum and thermal properties from given force constants (14 atoms): 5 s on 4 vCPUs (AMD EPYC).", "phonopy, phonon density of states from given force constants (14 atoms): 2 s on 4 vCPUs (AMD EPYC).", "Together these used 4.3 vCPU-hours."]}}